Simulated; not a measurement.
{"formula": "Ag2SnTe3", "space_group": "Cmc2_1", "property": "spontaneous polarisation and its reversal", "method": {"name": "r²SCAN+rVV10, with a search for a non-polar structure from which the Berry phase could be followed, at 0 K", "program": "The DFT code, with our own scripts for that search", "known_error": "In our tests on eight crystals a second program repeated the reference's energy within about 4 meV per atom, but those references all had sound paths to their crystals, and lay less than 200 meV per atom above them."}, "notes": ["The reference was relaxed with its symmetry held, and is given with its own axes, origin and order of sites.", "The search went on to far references, which take a large shear, or a shift of over 1.2 Å for some atom or 0.56 Å as a root mean square.", "Of three far references that were found, DFT was given only the one that a learned potential, PET-OMat, chose after relaxing each itself. No value here is the potential's.", "References were sought only in the crystal's primitive cell. An antipolar order that needs a larger cell wasn't tried, and could lie far lower, even below the crystal.", "The values leave out spin–orbit coupling.", "The remaining notes are on the crystal's structure and ground state.", "The ground state's two gaps alone don't show whether spin–orbit coupling has inverted the bands.", "r²SCAN+rVV10 puts Cu's and Ag's filled d levels too high, so such a compound's gap is typically 0.6 to 1.1 eV too narrow, and can close.", "With spin–orbit coupling a gap in r²SCAN+rVV10 is usually too narrow, unless the bands are inverted, so it needn't be nearer the real one than the gap without."], "caution": "Some of these results are doubtful; see the notes after them.", "structure": {"cell": {"a": 13.549, "b": 7.816, "c": 7.472}, "sites": [["Ag", "8b", 0.1654, 0.1611, 0], ["Sn", "4a", 0, 0.3297, 0.4764], ["Te", "4a", 0, 0.3265, 0.8597], ["Te", "8b", 0.1693, 0.17, 0.369]], "relaxed_in": "r²SCAN+rVV10", "starting_structure": "a calculated one from the Open Quantum Materials Database"}, "values": {"spontaneous_polarisation_μC_per_cm2": null, "switching_barrier_upper_bound_meV_per_atom": null, "polar_well_depth_upper_bound_meV_per_atom": null, "ideal_switching_field_upper_bound_MV_per_cm": null, "reference_energy_above_the_crystal_meV_per_atom": 94.6, "reference_structure": {"space_group": "Cmcm", "cell": {"a": 13.548, "b": 9.208, "c": 5.967}, "sites": [["Ag", "8g", 0.1667, 0.1535, 0.25], ["Sn", "4c", 0, 0.666, 0.25], ["Te", "4c", 0, 0.3379, 0.25], ["Te", "8g", 0.1709, 0.8484, 0.25]]}}, "ground_state": {"method": "r²SCAN+rVV10", "program": "dft", "energy_above_hull_meV_per_atom": 48, "magnetic_order": "none"}, "notes_on_the_results": {"notes": ["No polarisation or barrier is given. The reference is a non-polar structure halfway to the reversed crystal, but it has no gap, or one under 0.15 eV, in r²SCAN+rVV10 (whose gaps are usually too narrow). Each atom is taken straight to a nearby place of its kind in the reversed copy, so routes on which a group turns far, and most on which layers slide, aren't tried.", "With no path to it, a reference this high says little of how firmly the crystal is polar, and no depth is given for the polar well.", "A far one, in space group I4/mmm, lies 7.7 meV per atom above the crystal. It gives no polarisation, since it has no gap, or one under 0.15 eV, in r²SCAN+rVV10 (whose gaps are usually too narrow).", "The remaining notes are on the crystal's structure and ground state.", "Another structure of this formula, one built by analogy in space group Cc, lies 9 meV per atom below the crystal."]}, "run_times": {"this_property": ["r²SCAN+rVV10 relaxation, 5 runs (12 atoms): from 19 s (144 k-points, 6 steps) to 41 s (60 k-points, 17 steps) on 16 vCPUs (AMD EPYC), summing to 2.0 min.", "r²SCAN+rVV10 single point, 2 runs (12 atoms): 15 s (252 k-points) and 18 s (270 k-points) on 16 vCPUs (AMD EPYC).", "The learned potential PET-OMat, screening of polarisation-switching paths (12 atoms, 3 paths): 16 s on 4 vCPUs (AMD EPYC).", "Together these used 42 vCPU-minutes."]}}